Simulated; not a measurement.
{"formula": "Zr5Mn4Ni", "space_group": "P4/mmm", "property": "magnetic moments under pressure", "method": {"name": "r²SCAN, from cells of slightly less and more volume with the shape and atoms relaxed, at 0 K", "program": "dft", "known_error": "In our tests of r²SCAN on three strongly magnetic metals, the net moment's fall with pressure was within 12% of the measured one in two of them, but three times too small in YFe₂, and in 29 crystals whose d ln m/d ln V was 1 or more, another meta-GGA found no magnetic order in half, and typically differed by a factor of two in the rest."}, "notes": ["r²SCAN can give V, Cr or Mn moments that are too large, or that the real metal lacks, and may then make it far too soft. In one test, on ten metals in which a third or more of the atoms were of those elements and had at least 1 μB, three bulk moduli were 24 to 43% below the measured ones, and the rest within 18%.", "The remaining notes are on the crystal's structure and ground state.", "r²SCAN can give a metal moments that are too large, or that the real one lacks, and can choose the wrong order.", "r²SCAN's large moments on Mn made several metals' volumes over 5% too large in our tests."], "caution": "The crystal's structure or ground state is in some doubt; see the notes after the results.", "values": {"log_moment_slope_with_log_volume": 0.84, "hydrostatic_bulk_modulus_GPa": 91.3}, "structure": {"cell": {"a": 3.09, "c": 19.211}, "sites": [["Zr", "1a", 0, 0, 0], ["Zr", "2g", 0, 0, 0.2056], ["Zr", "2g", 0, 0, 0.4116], ["Mn", "2h", 0.5, 0.5, 0.1044], ["Mn", "2h", 0.5, 0.5, 0.3099], ["Ni", "1d", 0.5, 0.5, 0.5]], "relaxed_in": "r²SCAN", "starting_structure": "a guess, made by putting other elements into a known structure and scaling its cell"}, "ground_state": {"method": "r²SCAN", "program": "dft", "energy_above_hull_meV_per_atom": 115, "magnetic_order": "ferrimagnetic", "kind_of_order_is_decided_in_this_method": false}, "notes_on_the_results": {"notes": ["With 2% less and more volume (steps of 0.02 in ln V), and the shape and atoms relaxed, in the same magnetic order, the pressure changes by +1.90 and −1.75 GPa, which is a bulk modulus of 91.3 GPa. Each 1% of volume changes a by 0.30% and c by 0.40%.", "The integral of the spin density's size, which is 1.89 μB per atom, changes by −1.70% when squeezed and by +1.66% when stretched, so d ln m/d ln V is 0.84. The net moment changes by −0.047 and +0.052 μB per formula unit.", "The remaining notes are on the crystal's structure and ground state.", "The crystal's relaxation moved far from the starting structure.", "The magnetic order is undecided, since the lowest states are too close to rank with confidence.", "Against the structure on which the magnetic orders were first compared, the lowest one's relaxation strains the crystal by up to 2.7%."]}, "run_times": {"this_property": ["r²SCAN relaxation in a fixed cell, 7 runs (10 atoms, 484 k-points, spin-polarised): from 11 s (1 step) to 51 s (3 steps) on 16 vCPUs, summing to 3.6 min."]}}